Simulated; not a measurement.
{"formula": "Ba2SrPt4Sb3", "space_group": "P-4m2", "property": "Mössbauer parameters", "of": {"nucleus": "121Sb"}, "method": {"name": "r²SCAN+rVV10", "program": "dft", "known_error": "In our tests its isomer shifts missed 16 measured ones by 0.5 mm/s on average, and its quadrupole couplings missed 83 measured ones of various elements, three of them Sb's, by 10% in the median."}, "notes": ["The parameters are for atoms at rest. Velocities are for the γ ray of 37.13 keV. The coupling is eQVzz, for the ground level's tabulated quadrupole moment Q of −543 mb (Stone, IAEA, INDC(NDS)-0833, 2021). A site's number counts its element's sites in the structure's order.", "The isomer shift is against InSb, from the density at the nucleus by a straight line that is fitted to the measured shifts of 16 sites. In our tests that line put InSb itself at +0.47 mm/s, and not at zero. How well it ranks similar crystals hasn't been tested.", "Spin–orbit coupling is left out, which can move the gradients at and beside Pt and Sb. In our tests it moved some heavy elements' by next to nothing, and Bi's in Bi₂Se₃ by over half."], "values": {"sites": {"Sb1": {"isomer_shift_mm_per_s": 1.06, "quadrupole_coupling_mm_per_s": -4.84, "Vzz_1e21_V_per_m2": 11.0, "asymmetry": 0, "Vzz_axis": "along c"}, "Sb2": {"isomer_shift_mm_per_s": 1.47, "quadrupole_coupling_mm_per_s": -1.45, "Vzz_1e21_V_per_m2": 3.3, "asymmetry": 0.4, "Vzz_axis": "at right angles to c"}}, "mean_isomer_shift_mm_per_s": 1.33}, "structure": {"cell": {"a": 4.763, "c": 11.065}, "sites": [["Ba", "2g", 0, 0.5, 0.2688], ["Sr", "1a", 0, 0, 0], ["Pt", "1c", 0.5, 0.5, 0.5], ["Pt", "1d", 0, 0, 0.5], ["Pt", "2g", 0, 0.5, 0.8526], ["Sb", "1b", 0.5, 0.5, 0], ["Sb", "2g", 0, 0.5, 0.6155]], "relaxed_in": "r²SCAN+rVV10", "starting_structure": "a calculated one from the Alexandria database"}, "ground_state": {"method": "r²SCAN+rVV10", "program": "dft", "energy_above_hull_meV_per_atom": 101, "magnetic_order": "none"}, "notes_on_the_results": {"notes": ["By Löwdin's projections, Sb1's valence shell holds 1.49 s and 3.59 p electrons, of which the p orbital along the axis of Vzz holds 1.13 electrons, and the two across it 1.23 each on average; Sb2's valence shell holds 1.54 s and 3.40 p electrons, of which the p orbital along the axis of Vzz holds 1.12 electrons, and the two across it 1.14 each on average. These counts move charge from anions to cations, so they compare only between sites with like neighbours, and to about 0.03 electron. In our tests an imbalance of under 0.2 electron followed the gradient poorly. In a few test crystals an s electron was worth about −19 mm/s of shift, and a p electron +1."]}, "run_times": {"this_property": ["r²SCAN+rVV10 single point with electric field gradients, 2 runs (10 atoms): 25 s (726 k-points) and 53 s (1,568 k-points) on 16 vCPUs (Intel Xeon).", "r²SCAN+rVV10 single point (10 atoms, 384 k-points): 80 s on 4 vCPUs (Intel Xeon).", "Together these used 26 vCPU-minutes."]}}